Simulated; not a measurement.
{"film": "amorphous Ga–Zn oxide (Ga:Zn = 2:1)", "defect": "an oxygen vacancy", "method": "Plane-wave PAW DFT in VASP 6.6.1, with the potentials In_d, Ga_d_GW, Zn, O and H, at 450 eV, in a periodic amorphous cell of about 72 metal atoms, made self-consistent at the one k-point (¼, ¼, ¼). Each run begins with a rough one in PBEsol, which in a charged cell gives a BRMIX warning, as it starts from neutral atoms. Every run is a single point at a structure that r²SCAN relaxed in our DFT code, in a cell that a learned potential had quenched. A defect's structure is a minimum from a search about one site. It needn't be the lowest there, nor its charge the stable one. The cell has one defect for about 100 O, and a uniform background cancels any charge. Its O are matched to the perfect film's by the least movement, which also names any vacant site, and a distance from the defect is from the nearest of that site and its H. r²SCAN and LAK are meta-GGAs, and HSE06 is a screened hybrid. A shift is a core electron's binding energy, as XPS sees it, less its element's mean in the perfect cell. An initial-state shift has no hole, and is that of the depth of r²SCAN's 1s level, for the metals too. A shift with the hole comes from the cost in total energy of taking an electron from one atom's O 1s, In 3d, Ga 2p or Zn 2p shell and out of the cell, while the valence electrons relax, without spin, and the atoms and the other core electrons are held. That cost less the 1s level's depth is set against its mean over eight O, or two atoms of that metal, drawn at random from the perfect cell, and the difference is added to the initial-state shift. A defect's cell is aligned with the perfect one on the levels of the half of the atoms that lie furthest from the defect. The atoms described are any hydroxyl's O, the nearest metal to any H on metal and, where electrons are trapped, the nearby metal or pair of metals whose spheres gain most s electrons in r²SCAN. Beside an H, those must also match the metals that hold the electrons in our DFT code. If that leaves no O or no metal, the most changed one is added, which is that within 4 Å whose 1s level the defect moves most, up or down. In, Ga and Zn count as bonded to O within 2.65, 2.35 and 2.5 Å, and to H within 2.45, 2.2 and 2.25, and H to O within 1.3.", "film's_making": "The film is modelled by 8 cubic, periodic and stoichiometric cells of 168 atoms, with no surface and no hydrogen of their own. A learned potential cooled each from a melt, at 10 K/ps from 1,900 to 700 K, at no pressure. r²SCAN relaxed the cells to zero pressure, though a cube keeps a shear stress of about 1 GPa, and aged them: it put a vacancy (neutral, and +2) or a proton at each O, or a hydride beside each metal atom, relaxed, undid that and relaxed again, and kept any form that was over 0.04 eV lower with no O–O or metal–metal bond. A wider search can still find lower ones. A sputtered or ALD film isn't made so, and its structure may differ.", "known_errors": "An initial-state shift can have the wrong sign beside a defect: in our first 450 or so defects, r²SCAN's hole added 0.4 to 1.0 eV at a hydroxyl, and took 0.3 to 1.0 eV from a metal with trapped electrons, 0.2 ± 0.1 from a hydride's metal and 0.1 ± 0.2 from an O beside a vacancy. Beside a charged defect that was alone, with no free carriers, the shifts would be roughly 0.2 eV higher for each positive charge and lower for each negative one, which can be 100% of them, and that isn't added. The few drawn atoms leave the zero of the shifts with a hole unsure by about 0.04 eV, or 8% of a shift of 0.5 eV. In five defects' cells, a cutoff of 600 eV or four k-points moved r²SCAN's shifts by at most 0.01 eV, or 2% of their mean size. Between gases, such shifts were within about 5% of those of PySCF with all electrons, though each metal had only two or three gases. No larger cell was tried, and no second code has repeated a film.", "lab_check": "Against hydroxyls' measured O 1s shifts in eight crystalline hydroxides and oxyhydroxides, r²SCAN's were 14% (0.16 eV) off on average, mostly too small, which passes our bar of 25%. LAK's and HSE06's were 12% off. In amorphous InGaZnO₄, ZnGa₂O₄ and ZnAl₂O₄, seven separations of O 1s from a metal's line, less the same in that metal's own oxide, were 92% (0.23 eV) off in r²SCAN, which misses that bar, though the sources themselves scatter by 0.1 to 0.3 eV. The shifts of metal–metal bonds in GaSe and InSe had the right sign and were 33% too small, but are too few for a test. No shift at a vacancy or a hydride was checked.", "series": "XPS shifts: oxygen vacancies in amorphous Ga–Zn oxide (Ga:Zn = 2:1)", "cell": {"name": "cell 3, site 167", "atoms_with_no_defect": "Ga48 Zn24 O96", "side_Å": 12.69, "film's_density_g/cm³": 5.08}, "charge": "+2", "metals_about_the_vacant_site_in_the_perfect_film": "Ga3", "atoms_within_4_Å_of_the_defect_or_described_below,_by_their_numbers_in_this_cell,_xyz_in_Å": "the vacant site: 0.00 0.00 0.00; O 74: 0.28 0.98 1.09; Ga 14: -1.03 1.34 -0.25; Ga 1: 0.53 -0.78 1.66; O 99: 0.89 -1.99 0.19; O 162: -1.73 0.25 -1.55; Ga 26: 1.30 -1.39 -1.55; O 120: -0.24 2.45 -1.49; O 97: 0.81 -0.11 -2.79; O 133: 2.97 -0.62 -0.93; O 150: -0.82 -1.46 2.76; O 127: -2.33 2.10 0.78; Ga 45: 1.09 2.73 1.42; Zn 68: -0.68 1.16 -3.06; O 116: 1.99 -1.19 2.59; O 126: -3.64 -0.27 0.40; Zn 62: 3.65 0.79 0.23; O 102: 2.67 2.60 0.51; Ga 18: -3.54 0.13 -1.43; O 155: 0.89 -2.91 -2.52", "about_this_form": ["The film doesn't go back once this defect is undone, so its changes include a lasting rearrangement."], "atoms": [{"line": "O 1s of atom 99", "is": "the most changed O within 4 Å", "neighbours_(and_how_many_O_each_metal_has)": "Ga at 1.89 Å (4 O), Ga at 1.92 Å (4 O), Ga at 1.94 Å (4 O)", "from_the_defect_Å": 2.19, "in_the_perfect_film": "Ga at 1.82 Å (4 O), Ga at 1.89 Å (5 O), Zn at 2.09 Å (4 O)", "moved_from_there_Å": 0.98, "initial-state_shift_in_r²SCAN_eV": 0.81, "of_which_the_change_from_the_perfect_film_eV": 1.18, "shift_with_the_hole_eV": {"r²SCAN": 0.71, "LAK": 0.72, "HSE06": 0.75}}, {"line": "Ga 2p of atom 1", "is": "the most changed metal within 4 Å", "neighbours": "O at 1.78, 1.87, 1.87 and 1.94 Å; nearest metal Zn at 2.83 Å", "from_the_defect_Å": 1.91, "in_the_perfect_film": "O at 1.82, 1.83, 1.85 and 1.86 Å; nearest metal Zn at 2.93 Å", "moved_from_there_Å": 0.5, "initial-state_shift_in_r²SCAN_eV": 0.32, "of_which_the_change_from_the_perfect_film_eV": 0.71, "shift_with_the_hole_eV": {"r²SCAN": 0.29, "LAK": 0.28, "HSE06": 0.31}}], "other_atoms_within_4_Å": {"columns": "the atom (and its neighbours), its distance from the defect in Å, its initial-state shift in r²SCAN, and the change in that from the perfect film, in eV", "rows": ["O 74 (Ga3, was Ga2Zn) 1.49 1.09 1.08", "Ga 14 (4 O) 1.71 0.08 0.21", "O 162 (Ga2Zn) 2.33 -0.16 0.14", "Ga 26 (4 O, was 5 O) 2.46 0.37 0.56", "O 120 (Ga2Zn) 2.88 -0.28 -0.01", "O 97 (Ga2Zn) 2.91 -0.06 0.15", "O 133 (Ga2Zn) 3.17 0.34 0.32", "O 150 (GaZn2) 3.23 0.34 0.79", "O 127 (Ga3) 3.23 -0.01 -0.02", "Ga 45 (4 O) 3.27 0.58 0.48", "Zn 68 (5 O, was 4 O) 3.35 -0.32 -0.49", "O 116 (Ga2) 3.48 -0.52 -0.15", "O 126 (Ga3) 3.67 -0.61 -0.10", "Zn 62 (4 O) 3.74 0.61 0.22", "O 102 (Ga2Zn2) 3.76 0.33 0.05", "Ga 18 (4 O) 3.82 -0.20 0.02", "O 155 (GaZn2, was Ga2Zn) 3.95 -0.43 0.14"]}, "initial-state_shifts_in_r²SCAN_of_the_cell's_95_O": {"mean_change_from_the_perfect_film_of_the_12_within_4_Å_eV": 0.3, "greatest_eV": {"here": 1.14, "at_the_same_sites_in_the_perfect_film": 1.07}, "number_over_+0.8_eV": {"here": 7, "at_the_same_sites_in_the_perfect_film": 4}}, "rough_addition_to_the_shifts_beside_the_defect_if_it_were_alone,_with_no_background_or_free_carriers,_as_a_point_charge_in_the_film's_calculated_static_permittivity_eV": 0.5, "mean_seconds_for_one_hole_on_16_vCPUs,_with_the_last_two_starting_from_r²SCAN's_orbitals": {"the start in PBEsol": 255, "r²SCAN": 307, "LAK": 354, "HSE06": 3071}, "run_times": ["r²SCAN ground state, with core levels and field gradients, in VASP, 2 runs (167 to 168 atoms): 547 to 660 s each on 16 vCPUs (AMD EPYC, Intel Xeon).", "single points with a core hole in r²SCAN, then LAK, then HSE06, in VASP, 2 runs (167 atoms): 3,516 to 4,461 s each on 16 vCPUs (AMD EPYC, Intel Xeon).", "LAK ground state, with core levels and field gradients, in VASP (167 atoms): 599 s on 16 vCPUs (AMD EPYC).", "HSE06 ground state, with core levels and field gradients, in VASP (167 atoms): 3,835 s on 16 vCPUs (AMD EPYC)."]}